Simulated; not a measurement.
{"formula": "LaAg3Al", "space_group": "I4mm", "property": "plasma frequency and Fermi velocity", "method": {"name": "r²SCAN", "program": "The DFT code and BoltzTraP2 26.3.1", "known_error": "In our tests on 28 metals, its plasma frequencies missed the measured ones by 13% in the median and were mostly too high, most of all in the magnets Fe and FeSn, at 1.7 and 2.6 times the measured."}, "notes": ["BoltzTraP2 interpolated the bands from 444 irreducible k-points. The sums over the Fermi surface are at 300 K, without spin–orbit coupling. The plasma frequency is Drude's, unscreened. All electrons are taken to have one mean free path λ, which isn't calculated. Correlations that make electrons heavier are left out."], "structure": {"cell": {"a": 4.37, "c": 11.489}, "sites": [["La", "2a", 0, 0, 0], ["Ag", "2a", 0, 0, 0.3957], ["Ag", "4b", 0, 0.5, 0.2416], ["Al", "2a", 0, 0, 0.6191]], "relaxed_in": "r²SCAN", "starting_structure": "a calculated one from the Alexandria database"}, "values": {"plasma_frequency_eV": 4.87, "rms_fermi_velocity_1e5_m_per_s": 5.41, "resistivity_times_mean_free_path_1e-16_ohm_m2": 12.1, "lowest_plasma_frequency_eV": 4.87, "highest_plasma_frequency_eV": 4.88, "resistivity_times_mean_free_path_along_best_axis_1e-16_ohm_m2": 11.2, "resistivity_times_mean_free_path_along_worst_axis_1e-16_ohm_m2": 14.3}, "ground_state": {"method": "r²SCAN", "program": "dft", "energy_above_hull_meV_per_atom": 86, "magnetic_order": "none"}, "notes_on_the_results": {"notes": ["The plasma frequency is 4.87 eV in the ab plane and 4.88 along c, with a root mean square of 4.87. On their own k-mesh, these sums have 0.68 states per eV and atom at the Fermi level.", "The resistivity times λ is 11.2 × 10⁻¹⁶ Ω m² in the ab plane and 14.3 along c, with a harmonic mean of 12.1."]}, "run_times": {"this_property": ["r²SCAN single point with band energies, 4 runs (5 atoms, 400 k-points): from 14 s (bands at 87 k-points) to 32 s (bands at 320 k-points) on 4 vCPUs (AMD EPYC), summing to 93 s.", "r²SCAN single point with band energies (5 atoms, 400 k-points, bands at 444 k-points): 11 s on 16 vCPUs (AMD EPYC).", "BoltzTraP2, band interpolation and Boltzmann transport, 3 runs (5 atoms, 5 bands): from 6 s (87 irreducible k-points) to 9 s (444 irreducible k-points) on 4 vCPUs (AMD EPYC), summing to 21 s.", "Together these used 11 vCPU-minutes."]}}